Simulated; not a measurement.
{"formula": "C14H21NO3", "space_group": "P2_1", "property": "orbital make-up of the electronic states", "method": {"name": "r²SCAN+rVV10, with Löwdin's projections of the states", "program": "our DFT code", "known_error": "In our tests on 61 crystals, our DFT code and VASP agreed within 0.05 eV on a centre and 1 point on a share nine times in ten, but another choice of orbitals often changes a share by 10 to 60% of itself, and typically moves a centre by 0.1 eV, or by 0.3 for an early metal's d and 0.7 for a metal's p."}, "notes": ["Our DFT code projects the states on free atoms' orbitals, made orthogonal by Löwdin's method, and our own script averages over energy, so counts and shares are approximate.", "A shell's centre is the mean energy of the middle 80% of its filled states, over all its element's atoms, and its marks are the means around their 10% and 90% points. Its count includes its share of the bonds, so a formally empty shell has one too.", "What a shell has below the lowest energy that is counted, as in the 2s bands of N, O and F, is left out, so its count can be short.", "Energies are from the valence-band top, and states are counted down to −12 eV. A shell may have gaps between its marks, so its centre is a mean and needn't be a level. Weight in a distant band can pull a mark far out, and the centre too.", "The shares of the highest filled and the lowest empty state are means over any states that are degenerate with them. Those within 0.3 eV can differ, since a flatter band nearby can outweigh that state.", "The rest of the states lies in shells that aren't named, such as most elements' outer s, or in no orbital, as between the atoms.", "The remaining notes are on the crystal's structure and ground state.", "In a crystal of molecules, the gap in r²SCAN+rVV10 was typically 35 to 45% narrower than by G₀W₀ in our tests."], "structure": {"cell": {"a": 8.664, "b": 6.531, "c": 11.333, "beta": 104.48}, "sites": [["C", "2a", 0.0066, 0, 0.3341], ["C", "2a", 0.0295, 0.6175, 0.3259], ["C", "2a", 0.06, 0.2964, 0.6354], ["C", "2a", 0.1853, 0.0153, 0.3926], ["C", "2a", 0.1789, 0.3021, 0.101], ["C", "2a", 0.2087, 0.6316, 0.3822], ["C", "2a", 0.2252, 0.8003, 0.9725], ["C", "2a", 0.2492, 0.5919, 0.9993], ["C", "2a", 0.272, 0.837, 0.3512], ["C", "2a", 0.2852, 0.8873, 0.8824], ["C", "2a", 0.3372, 0.4736, 0.9371], ["C", "2a", 0.3696, 0.7701, 0.8164], ["C", "2a", 0.3953, 0.5636, 0.8458], ["C", "2a", 0.4299, 0.8686, 0.7174], ["H", "2a", -0.0156, 0.0137, 0.2347], ["H", "2a", 0.0168, 0.9717, 0.65], ["H", "2a", 0.0086, 0.6182, 0.2264], ["H", "2a", 0.0568, 0.6276, 0.6367], ["H", "2a", 0.0478, 0.2892, 0.5368], ["H", "2a", 0.1096, 0.2748, 0.1673], ["H", "2a", 0.1202, 0.2284, 0.0146], ["H", "2a", 0.1872, 0.2842, 0.6791], ["H", "2a", 0.1561, 0.8887, 0.0221], ["H", "2a", 0.2073, 0.0099, 0.4923], ["H", "2a", 0.2332, 0.6183, 0.4818], ["H", "2a", 0.2344, 0.1601, 0.3699], ["H", "2a", 0.2726, 0.5078, 0.3498], ["H", "2a", 0.2572, 0.8451, 0.2523], ["H", "2a", 0.2663, 0.0478, 0.8596], ["H", "2a", 0.2991, 0.2406, 0.1348], ["H", "2a", 0.3627, 0.3142, 0.9594], ["H", "2a", 0.4625, 0.4693, 0.7977], ["H", "2a", 0.4697, 0.8347, 0.5022], ["H", "2a", 0.489, 0.991, 0.3856], ["H", "2a", 0.5047, 0.7316, 0.3728], ["O", "2a", 0.1808, 0.5185, 0.0859], ["O", "2a", 0.4199, 0.0598, 0.7074], ["O", "2a", 0.4876, 0.753, 0.6486], ["N", "2a", 0.447, 0.8507, 0.4073]], "relaxed_in": "r²SCAN+rVV10", "starting_structure": "a measured one from the Crystallography Open Database"}, "values": {"filled_shells": {"C 2p": {"electrons_per_atom": 2.8, "centre_eV": -4.72, "lower_mark_eV": -9.0, "upper_mark_eV": -1.5}, "H 1s": {"electrons_per_atom": 0.7, "centre_eV": -5.3, "lower_mark_eV": -9.6, "upper_mark_eV": -2.2}, "O 2p": {"electrons_per_atom": 4.6, "centre_eV": -3.26, "lower_mark_eV": -7.4, "upper_mark_eV": -0.5}, "N 2p": {"electrons_per_atom": 4.0, "centre_eV": -7.08, "lower_mark_eV": -9.6, "upper_mark_eV": -3.4}}, "shares_within_0.3_eV_of_the_valence_band_top_percent": {"C 2p": 65, "O 2p": 31, "H 1s": 3, "the rest": 1}, "shares_within_0.3_eV_of_the_conduction_band_bottom_percent": {"C 2p": 75, "O 2p": 17, "H 1s": 2, "the rest": 6}, "shares_of_the_highest_filled_state_percent": {"C 2p": 67, "O 2p": 30, "H 1s": 2, "the rest": 1}, "shares_of_the_lowest_empty_state_percent": {"C 2p": 74, "O 2p": 17, "H 1s": 2, "the rest": 7}}, "ground_state": {"method": "r²SCAN+rVV10", "program": "our DFT code", "energy_above_hull_meV_per_atom": 109, "magnetic_order": "none"}, "notes_on_the_results": {"notes": ["The remaining notes are on the crystal's structure and ground state.", "Its volume ends 8% smaller than in the measured structure from which it began. The calculation leaves out thermal and zero-point expansion."]}, "run_times": {"this_property": ["Our DFT code, r²SCAN+rVV10 single point with density of states (78 atoms, 36 k-points, 315-point k-mesh for the density of states): 4.5 min on 16 vCPUs (Intel Xeon)."]}}